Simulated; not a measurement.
{"property": "core-level binding energies and their shifts (XPS)", "surface": "TiN(111), with a full layer of O in the places of the next N, and H on one O in three", "species": "NF3 (nitrogen trifluoride), after a reaction on the surface. It is split into F2N (bonded to the surface's Ti) and F (bonded to the surface's Ti). Within the adsorbate 1 F–N bond opened. Within the slab 3 Ti–N bonds opened.", "structure_from": "r²SCAN+rVV10 in our DFT code relaxed it, after a search with a learned potential. That search was for the whole adsorbate and met this product on the way, so other products may lie lower, and the barrier to it wasn't calculated. In that functional it lies at -3.47 eV from the clean slab and the free adsorbate.", "series": ["Core levels of the products of the adsorption of fluorinating gases on TiN(111), with a full layer of O in the places of the next N, and H on one O in three, changing the gas", "Core levels of the products of the adsorption of the compounds MF3 on TiN(111), with a full layer of O in the places of the next N, and H on one O in three, changing the central atom M", "Core levels of the products of the adsorption of NF3 on the metals, nitrides and oxides that meet in selective deposition, changing the surface", "Core levels of the products of the adsorption of NF3 on TiN(111), changing how the surface is ended"], "slab": "The slab was cut from the bulk crystal, with 7 atomic layers, of which 4 are Ti. The lowest 3 are held at the bulk's places. A held layer of O covers its back. Here its cell has 48 Ti, 37 N, 24 O, 4 H and 3 F in all, on 0.93 nm², which makes 1.08 of the added species per nm². The full, ordered layer is an idealised ending.", "definition": "A binding energy is the energy that takes one electron out of that atom's core shell, with the other electrons relaxed and the nuclei held, as in the main line of an X-ray photoelectron spectrum (XPS). It counts from the Fermi level. For a shift from a gas, the clean face's work function is added. A shift is this line less the other, so that a positive one is a higher binding energy. Its initial-state part is the change in the depth of the shell's Kohn–Sham level without a hole, and its final-state part is the rest, which is negative where the hole is better screened. Satellites, multiplets and vibrations are left out.", "method": "Plane-wave PAW DFT in VASP 6.6.1, in r²SCAN, RPBE and PBEsol, all on that one structure, with a cutoff of 450 eV, real-space projectors, Gaussian smearing of 0.15 eV, a shifted 3×3 mesh, and the Coulomb kernel cut off across the vacuum. The PAW files are Ti_sv, N_GW, O, H and F. Each energy is the difference of two self-consistent total energies, with and without the hole (ΔSCF). The hole is spherical and has no spin, and the rest of the core is frozen. The runs have no spin. The electron goes to the Fermi level. Our own classical correction, for a charge and its mirror image with the calculated dipole, takes out the repulsion of the hole's periodic images. Charges are Bader's, from critic2, and count the hole's own. They're only a rough guide to a shift, since a hole makes its atom's basin swell, and the border between two atoms of one element moves easily. So a species' gain of Bader electrons overstates what the hole draws from the slab, most of all where its atom is bonded to the surface. A bond here is a distance within about 0.4 Å of the sum of two covalent radii.", "scale": "The calculation gives only differences, so each functional is made to match one measured line of each element, which no shift depends on: F 1s at 694.31 eV in HF gas (as given by Beach, 1985); N 1s at 405.52 eV in NH3 gas (as given by Jana and Herbert, 2023); Ti 2p3/2 at 453.8 eV from the Fermi level in titanium (as given by the X-Ray Data Booklet).", "known_errors": "Our lab check was on faces of metals, clean and with atoms or small molecules. r²SCAN missed 19 measured shifts of the substrate's own top atoms by 0.07 eV on average, or 20% of their mean size (RPBE by 0.06 eV and PBEsol by 0.06 eV), and by 0.1 at most, and had the right sign in 15 of the 15 of 0.2 eV or more. It missed 34 binding energies by 0.20 eV on average, or 0.05% (RPBE by 0.26 eV and PBEsol by 0.27 eV), and by 0.7 at most. In a change of those from one species or surface to another it missed by 0.29 eV, or 23% of the changes' mean size. That met our own marks. It had no case like this one, with such a species on this sort of substrate, so these values' errors may be larger. The scale of Ti is set in a metallic crystal, and carries over to other materials less well. On such scales r²SCAN's binding energies of gases were off from measurements by -0.1 to +0.1 eV for Sn, -1.2 to -0.3 eV for Ti, -1.1 to -0.3 eV for Cr, +0.3 to +0.4 eV for Fe and +0.2 to +0.9 eV for Co (at most 0.3%), and no other element was tested. A distance between such a line and another element's has that error too, and shifts between like compounds should be surer. On the molecules by which we chose the PAW files, r²SCAN's shifts differed on average from those of all-electron PySCF, whose whole core relaxes, by 0.03 eV for F (3%; 8 molecules; 0.01 eV in the final-state part alone), 0.04 eV for N (1%; 8 molecules; 0.02 eV in the final-state part alone) and 0.09 eV for Ti (3%; 3 molecules; 0.10 eV in the final-state part alone). In tests on Al, Cu or Ru, a line moved by 0.02 eV on average and 0.07 at most with the holes twice as far apart, at the same coverage (6 holes, in PBEsol); by 0.01 eV on average and 0.02 at most with a finer k-mesh (6 holes, in PBEsol); by 0.04 eV on average and 0.14 at most with a cutoff of 600 eV and exact projectors (6 holes, in r²SCAN). At the top of a tall species the holes' distance moved one by 0.11 eV. No thicker slab of a metal was tested. No shift of a surface species from a free molecule was checked against measurements, and such a one also has the error of the face's vacuum level. The lines are for this coverage, and include the field of the species in the other cells. In three PBEsol tests outside metals, a quarter of the coverage moved a line by 0.14 to 0.37 eV, or 14 to 27% of the species' change to the vacuum level. A line also depends on its structure: bonds 0.02 Å shorter moved one molecule's Hf 4f by 0.22 eV.", "substrate": {"about": "Its own lines are of a hole in a supercell of 128 atoms of the bulk crystal, at the slab's calculated lattice. The scales' crystals have lattices of their own, so even a pure metal's line can differ a little from the one that sets its scale.", "binding_energy_eV": {"Ti 2p3/2": {"r²SCAN": 454.73, "RPBE": 454.75, "PBEsol": 454.76}, "N 1s": {"r²SCAN": 397.22, "RPBE": 397.22, "PBEsol": 397.43}}, "clean_face's_work_function_eV": {"r²SCAN": 3.48, "RPBE": 3.35, "PBEsol": 3.56}, "work_function_with_the_species_in_r²SCAN_eV": 4.7}, "lines": [{"line": "F 1s", "atom": "F1", "which_is": "F, bonded to Ti of the surface", "atoms_like_it_with_itself": 1, "bond_lengths_ang": {"surface Ti": [1.81]}, "hydrogen_bonds": ["accepted from O, 1.96 Å from the H"], "height_over_the_clean_face's_outermost_heavy_atom_ang": 2.1, "binding_energy_eV": {"r²SCAN": 684.56, "RPBE": 684.45, "PBEsol": 684.53}, "shifts": [{"from": "free NF3's F bonded to N", "eV": {"r²SCAN": -6.75, "RPBE": -6.8, "PBEsol": -6.69}, "initial-state_part_in_r²SCAN_eV": -3.65, "final-state_part_in_r²SCAN_eV": -3.1}], "in_r²SCAN": {"bader_charge_without_and_with_the_hole_e": [-0.65, 0.01], "species'_gain_of_bader_electrons_with_the_hole": 0.42, "correction_for_the_hole's_images_already_included_eV": -0.06}}, {"line": "N 1s", "atom": "N2", "which_is": "N in F2N, bonded to 2 F, and to Ti of the surface", "atoms_like_it_with_itself": 1, "bond_lengths_ang": {"F": [1.41, 1.49], "surface Ti": [2.12]}, "height_over_the_clean_face's_outermost_heavy_atom_ang": 2.7, "binding_energy_eV": {"r²SCAN": 400.76, "RPBE": 400.56, "PBEsol": 400.73}, "shifts": [{"from": "the substrate's own line", "eV": {"r²SCAN": 3.54, "RPBE": 3.34, "PBEsol": 3.3}, "initial-state_part_in_r²SCAN_eV": 3.16, "final-state_part_in_r²SCAN_eV": 0.38}, {"from": "free NF3's N bonded to 3 F", "eV": {"r²SCAN": -9.97, "RPBE": -9.97, "PBEsol": -9.84}, "initial-state_part_in_r²SCAN_eV": -5.03, "final-state_part_in_r²SCAN_eV": -4.94}], "in_r²SCAN": {"bader_charge_without_and_with_the_hole_e": [0.17, -0.05], "species'_gain_of_bader_electrons_with_the_hole": 0.97, "correction_for_the_hole's_images_already_included_eV": 0.0}}, {"line": "F 1s", "atom": "F3", "which_is": "F in F2N, bonded to N, and to Ti of the surface", "atoms_like_it_with_itself": 1, "bond_lengths_ang": {"N": [1.49], "surface Ti": [2.2]}, "height_over_the_clean_face's_outermost_heavy_atom_ang": 2.4, "binding_energy_eV": {"r²SCAN": 685.7, "RPBE": 685.56, "PBEsol": 685.66}, "shifts": [{"from": "free NF3's F bonded to N", "eV": {"r²SCAN": -5.62, "RPBE": -5.68, "PBEsol": -5.56}, "initial-state_part_in_r²SCAN_eV": -1.67, "final-state_part_in_r²SCAN_eV": -3.95}], "in_r²SCAN": {"bader_charge_without_and_with_the_hole_e": [-0.4, 0.07], "species'_gain_of_bader_electrons_with_the_hole": 0.76, "correction_for_the_hole's_images_already_included_eV": -0.02}}, {"line": "F 1s", "atom": "F4", "which_is": "F in F2N, bonded to N", "atoms_like_it_with_itself": 1, "bond_lengths_ang": {"N": [1.41]}, "hydrogen_bonds": ["accepted from O, 1.75 Å from the H"], "height_over_the_clean_face's_outermost_heavy_atom_ang": 2.6, "binding_energy_eV": {"r²SCAN": 686.47, "RPBE": 686.34, "PBEsol": 686.41}, "shifts": [{"from": "free NF3's F bonded to N", "eV": {"r²SCAN": -4.85, "RPBE": -4.9, "PBEsol": -4.8}, "initial-state_part_in_r²SCAN_eV": -1.57, "final-state_part_in_r²SCAN_eV": -3.28}], "in_r²SCAN": {"bader_charge_without_and_with_the_hole_e": [-0.37, 0.11], "species'_gain_of_bader_electrons_with_the_hole": 0.7, "correction_for_the_hole's_images_already_included_eV": -0.04}}, {"line": "Ti 2p3/2", "atom": "Ti5", "which_is": "surface Ti bonded to 3 O, and to 2 F and N of the species", "atoms_like_it_with_itself": 1, "bond_lengths_ang": {"O": [1.83, 1.86, 2.16], "species F": [1.81, 2.2], "species N": [2.12]}, "height_over_the_clean_face's_outermost_heavy_atom_ang": 0.9, "binding_energy_eV": {"r²SCAN": 456.21, "RPBE": 456.06, "PBEsol": 456.01}, "shifts": [{"from": "the substrate's own line", "eV": {"r²SCAN": 1.48, "RPBE": 1.3, "PBEsol": 1.25}, "initial-state_part_in_r²SCAN_eV": 1.56, "final-state_part_in_r²SCAN_eV": -0.08}], "in_r²SCAN": {"bader_charge_without_and_with_the_hole_e": [2.25, 1.89], "correction_for_the_hole's_images_already_included_eV": 0.0}}], "agreement_of_the_functionals": {"shifts_whose_sign_they_agree_on": 6, "shifts_whose_sign_they_disagree_on": 0, "their_mean_span": "0.16 eV, or 3% of the shifts' mean size"}, "clean_face's_top_atoms'_binding_energies_in_r²SCAN_eV": ["Ti bonded to 3 O and 3 N, 1.1 Å deep: 455.04", "N bonded to 6 Ti, 2.3 Å deep: 397.35", "Ti bonded to 6 N, 3.6 Å deep: 454.60"], "structure": {"about": "In Å, with z along the outward normal. The atoms with lines are numbered, and the rest of the species and the slab's nearest atoms follow.", "cell_ang": [[10.347, 0.0, 0.0], [-5.174, 8.961, 0.0], [0.0, 0.0, 23.0]], "atoms": ["F1 0.00 0.00 0.00", "N2 -1.33 -2.10 0.67", "F3 -0.03 -2.73 0.33", "F4 -2.22 -3.19 0.55", "Ti5 -0.68 -1.23 -1.14", "H -2.00 -3.43 -1.16", "O -1.69 -0.02 -2.08", "O 0.90 -1.50 -2.09", "H 0.83 1.38 -1.11", "O -1.68 -2.96 -1.96", "O 0.91 1.51 -2.07", "O 0.90 -4.47 -2.19", "Ti -0.86 1.46 -3.24", "Ti 1.74 -0.05 -3.23", "Ti 1.65 -2.95 -3.23", "Ti -3.34 -0.08 -3.24"]}, "run_times": ["the ground state of a slab in VASP, in PBEsol and then RPBE and then r²SCAN (116 atoms): 2,915 s on 16 vCPUs (Intel Xeon).", "a core hole of a slab in VASP, in PBEsol and then RPBE and then r²SCAN, 5 runs (116 atoms): 3,194 to 6,185 s each on 16 vCPUs (AMD EPYC, Intel Xeon)."]}